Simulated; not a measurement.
{"material": "amorphous N₃₈Si₃₂H₃₀ at 2.261 g/cm³", "nominal_atomic_percent": {"H": 30.0, "N": 38.0, "Si": 32.0}, "how_its_cells_were_made": "Learned potentials (NEPs) cooled 6 melts of about 126 atoms (starting temperature 4000 K) at 8.7 to 8.8 K/ps, at the stated density. Of several coolings of each, the amorphous one of lowest energy was annealed by the learned potential PET-MAD. The amorphous ones were 6 from the NEP fitted to PBEsol. VASP, in r²SCAN+rVV10 without spin, then relaxed each glass's atoms at 0 K. Springs hindered gas molecules from forming while it was hot. The density is an input. So fast a quench leaves far more dangling bonds than a real film has, and the composition may really crystallise or unmix.", "cell": "Number 4 of 6. One cell's values scatter about the glass's.", "atoms_in_the_cell": {"H": 38, "N": 48, "Si": 41}, "structure": {"method": "A learned potential's quench, last relaxed in r²SCAN+rVV10 by our DFT code.", "cubic_cell_side_angstrom": 11.1, "positions_angstrom": {"H": [[4.81, 6.58, 3.05], [5.76, 7.59, 0.02], [9.94, 6.09, 9.98], [5.64, 7.52, 5.16], [1.07, 2.71, 6.61], [2.7, 2.46, 1.67], [8.9, 3.63, 6.27], [7.96, 4.57, 0.09], [4.76, 9.63, 10.23], [7.65, 7.41, 6.75], [5.89, 6.2, 7.23], [7.3, 0.29, 0.2], [8.72, 9.01, 4.2], [3.49, 10.19, 6.25], [1.78, 7.9, 2.19], [9.09, 10.39, 9.29], [7.34, 6.32, 3.98], [1.41, 10.28, 8.51], [6.28, 9.1, 6.54], [6.2, 5.84, 9.5], [4.51, 1.17, 6.22], [3.74, 9.08, 1.28], [1.63, 0.99, 6.46], [4.0, 2.78, 5.2], [9.58, 8.92, 8.1], [8.94, 4.14, 9.14], [6.82, 8.31, 2.09], [2.08, 9.43, 3.48], [8.88, 8.76, 10.47], [0.71, 2.05, 0.41], [3.22, 7.06, 1.27], [9.95, 5.91, 8.21], [10.05, 3.26, 11.1], [3.11, 7.55, 4.13], [3.89, 8.21, 9.63], [7.48, 6.43, 0.7], [4.77, 0.2, 8.63], [2.81, 2.59, 7.13]], "N": [[3.4, 0.42, 0.32], [9.46, 6.8, 2.42], [8.67, 4.18, 3.43], [4.16, 0.75, 2.98], [7.03, 1.83, 2.62], [1.06, 7.95, 5.76], [1.84, 5.19, 0.06], [9.71, 3.12, 6.59], [1.25, 0.42, 2.32], [4.64, 5.19, 0.36], [9.86, 1.75, 9.1], [1.23, 7.0, 8.36], [8.59, 9.3, 5.18], [2.98, 4.93, 8.43], [9.88, 1.84, 2.31], [5.06, 1.05, 9.11], [0.46, 4.17, 9.07], [5.23, 0.66, 5.71], [7.23, 3.89, 0.27], [4.78, 5.09, 5.18], [10.87, 9.09, 2.42], [0.54, 5.21, 6.35], [3.89, 7.21, 9.48], [7.52, 1.57, 7.36], [3.11, 2.85, 9.72], [9.91, 5.87, 10.97], [5.74, 4.18, 2.73], [8.57, 1.01, 4.61], [5.88, 10.67, 1.27], [5.35, 2.29, 0.5], [1.26, 9.87, 7.59], [2.96, 4.81, 2.7], [0.35, 3.52, 4.21], [10.04, 0.29, 6.83], [3.4, 9.83, 5.3], [9.01, 8.52, 0.34], [0.79, 6.25, 3.68], [9.61, 6.63, 5.15], [6.04, 9.98, 3.98], [6.66, 2.91, 5.11], [7.84, 1.01, 10.81], [0.1, 10.61, 4.8], [10.31, 11.01, 0.37], [3.55, 7.25, 6.68], [0.15, 4.28, 1.89], [5.23, 3.29, 7.48], [10.0, 8.3, 7.41], [8.4, 10.43, 2.35]], "Si": [[3.61, 3.37, 8.09], [8.5, 0.97, 2.9], [3.13, 5.61, 1.12], [9.27, 1.69, 7.47], [0.83, 10.14, 3.3], [9.56, 10.89, 5.27], [1.25, 4.68, 3.2], [2.05, 4.25, 9.77], [0.27, 5.61, 0.78], [5.18, 3.5, 5.73], [4.51, 5.19, 3.47], [0.62, 11.03, 6.44], [0.27, 5.55, 8.02], [5.71, 4.05, 1.02], [8.88, 6.88, 0.85], [2.8, 1.01, 1.9], [7.03, 1.2, 5.68], [6.94, 2.43, 10.56], [5.6, 1.15, 1.95], [7.08, 3.36, 3.51], [6.79, 9.74, 2.43], [4.08, 1.65, 10.42], [8.94, 7.81, 6.17], [5.17, 6.46, 10.35], [8.77, 5.97, 3.72], [0.01, 1.12, 1.32], [2.93, 6.63, 8.18], [0.26, 6.5, 5.23], [6.25, 2.16, 8.37], [0.39, 7.37, 2.33], [9.32, 0.48, 10.15], [0.62, 8.3, 7.39], [9.67, 9.71, 1.37], [10.11, 3.39, 9.64], [4.57, 10.84, 4.41], [5.03, 6.55, 6.08], [10.19, 3.42, 2.96], [6.89, 10.01, 5.54], [2.76, 8.18, 5.41], [0.14, 3.58, 5.92], [4.43, 10.12, 0.48]]}}, "density": {"method": "It's an input.", "g_per_cm3": 2.26}, "pressure": {"method": "The static pressure at that density, in r²SCAN+rVV10 by our DFT code.", "known_error": "It was within 1.5 GPa of VASP's in 19 films. It depends on the quench, and isn't a prediction of a deposited film's stress.", "gpa": -0.1}, "thermal_conductivity": {"method": "Calculated by the harmonic theory of Allen and Feldman, in r²SCAN+rVV10 without spin, by our plane-wave PAW DFT code. That relaxed the cell's atoms again at its volume, to 0.003 eV/Å, and found its force constants by perturbation theory, at 500 eV and the k-point (¼, ¼, ¼). They were interpolated to 4×4×4 wavevectors, with the long-ranged forces of the Born charges. A mode's diffusivity sums its couplings to the others by the heat flux, and we gave that sum's delta function a Gaussian's standard deviation of 1.8 meV, which is four spacings of the lower half of the modes. The modes have Bose–Einstein statistics, and the structure is frozen at every temperature. Anharmonicity, the long free paths of sound waves, any electrons' heat and a film's interfaces are left out.", "known_error": "It failed its check, and can read far too low. For 17 films of silicon nitride, silicon and carbon at room temperature, it gave a median 0.7 of the measured value, and 0.4 to 1.0 for eight in ten. It told them apart no better than one constant does. Hydrogenated silicon came out at a third of the measured value, and a bulk diamond-like carbon at under a tenth. Three carbon films read 0.8 to 1.5 at room temperature, and 0.4 to 0.9 at 100 K.", "at_300_k_w_per_m_k": 0.829, "along_x_y_and_z_at_300_k_w_per_m_k": [0.823, 0.766, 0.897], "by_temperature_w_per_m_k": {"100 K": 0.346, "150 K": 0.518, "200 K": 0.649, "250 K": 0.749, "300 K": 0.829, "400 K": 0.94, "500 K": 1.01, "600 K": 1.06}}, "dielectric_response": {"method": "Perturbation theory in r²SCAN+rVV10 by our DFT code, on a shifted 2×2×2 mesh, with the ions' part from the harmonic modes at Γ. One soft mode can dominate that part in a cell.", "known_error": "These weren't checked against measurements, and defect levels in a quenched cell's gap can inflate them. In 16 cells the electronic constant was a median 7% above that of a method in VASP, and the static one 11%.", "electronic_dielectric_constant": 3.54, "static_dielectric_constant": 6.2, "mean_born_charges_e": {"H": -0.2, "N": -2.24, "Si": 2.81}}, "run_times": ["r²SCAN+rVV10 relaxation, perturbation theory with a field and Allen–Feldman sums in our DFT code (127 atoms): 980 s on 16 vCPUs (AMD EPYC)."]}